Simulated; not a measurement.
{"material": "MoSeTe on GaS", "family": "stacked monolayers of unlike semiconductors", "design": {"first": "GaS", "second": "MoSeTe"}, "what": "The band offsets of one monolayer on another. The barrier for an electron is the second sheet's conduction edge less the first's, and for a hole the first's valence edge less the second's. Where a sheet's two faces are of different elements, the one named last faces the other sheet. A polar sheet's free structure may be given either way up. No sheet's stability was tested. Structures are Cartesian, in Å.", "method": "Each free sheet is relaxed in r²SCAN+rVV10 within its structure type, after a rough relaxation in PBEsol. Its band edges against the vacuum are HSE06's, with r²SCAN's shift by spin–orbit coupling. A slightly strained common cell, relaxed in r²SCAN+rVV10, adds the dipole that joining makes. It stands for a twisted or incommensurate stack, on which the spacing and binding depend. The sheets' mixing of states and screening of each other are left out, as are excitons, and an alloy is one ordered cell. All is in VASP, without spin polarisation.", "check_against_measurements": {"summary": "No barrier for electrons was scored against a measurement in this family. Five between dichalcogenides of Mo, W or Pt were missed by 0.07 eV on average (Baranowski 2017, Li 2021, Catanzaro 2023, Zhao 2024, Zhang 2025). The one that was found for another sheet, from MoS₂ into BN, is converted from two measurements for holes that disagree (Xing 2020, Huberich 2026), and the calculation is 1.3 eV under their mean. The barrier for holes failed its check, mostly through doubtful measurements that it missed by up to 2.8 eV, as from WSe₂ into SnS₂ (Zribi 2019). It was 0.4 to 0.5 eV too small into BN from three dichalcogenides (Ulstrup 2019, Sushko 2020, Magorrian 2022), and 0.4 too large from MoSe₂ into PbI₂ (Xiao 2020). From WS₂ into GaS it is 0.97 eV, against 0.58 for stoichiometric GaS and 0.92 for a sulphur-poor film (Lu 2021). The least change below is a guess from those misses. No binding energy was checked.", "properties": {"barrier for electrons": {"bar": "unchecked", "least_change_taken_as_resolved": "0.6 eV"}}, "failed": {"barrier for holes": "an error in a change of 1.12 eV, against a bar of 0.35 and 1.07 for predicting no change, mostly through three doubtful measurements among nine"}}, "caution": "Some of these results are doubtful; see the notes after them.", "first": {"name": "GaS", "formula": "GaS", "structure_type": "like GaSe, with pairs of bonded cations", "edges_against_the_facing_vacuum_eV": {"r2SCAN": {"valence": -6.477, "conduction": -3.628}, "HSE06": {"valence": -6.811, "conduction": -3.51}, "HSE06_with_spin_orbit_shift": {"valence": -6.807, "conduction": -3.509}}, "edges_in_this_cell's_zone": ["0.34 Å⁻¹ from Γ", "M"], "gap_eV": 3.297, "least_direct_gap_eV": 3.82, "vacuum_rise_from_far_to_facing_side_eV": 0.0, "before_relaxing": {"symbols": ["S", "Ga", "Ga", "S"], "cell": [[3.4958, 0.0, 0.0], [-1.7479, 3.027452, 0.0], [0.0, 0.0, 18.517846]], "positions": [[0.0, 2.018301, 7.0], [0.0, 0.0, 8.038923], [0.0, 0.0, 10.478923], [0.0, 2.018301, 11.517846]]}, "relaxed": {"symbols": ["S", "Ga", "Ga", "S"], "cell": [[3.574396, 0.0, 0.0], [-1.787198, 3.095518, 0.0], [0.0, 0.0, 18.595889]], "positions": [[-0.0, 2.063679, 7.0], [-0.0, 0.0, 8.078039], [-0.0, 0.0, 10.51785], [-0.0, 2.063679, 11.595889]]}}, "second": {"name": "MoSeTe", "formula": "MoTeSe", "structure_type": "trigonal prisms, like MoS₂", "edges_against_the_facing_vacuum_eV": {"r2SCAN": {"valence": -4.926, "conduction": -3.547}, "HSE06": {"valence": -5.104, "conduction": -3.388}, "HSE06_with_spin_orbit_shift": {"valence": -4.988, "conduction": -3.395}}, "edges_in_this_cell's_zone": ["K", "K"], "gap_eV": 1.592, "least_direct_gap_eV": 1.592, "vacuum_rise_from_far_to_facing_side_eV": -0.82, "before_relaxing": {"symbols": ["Se", "Mo", "Te"], "cell": [[3.3536, 0.0, 0.0], [-1.6768, 2.904303, 0.0], [0.0, 0.0, 17.613473]], "positions": [[-0.0, 1.936202, 7.0], [0.0, 0.0, 8.674731], [-0.0, 1.936202, 10.613473]]}, "relaxed": {"symbols": ["Se", "Mo", "Te"], "cell": [[3.423682, 0.0, 0.0], [-1.711841, 2.964995, 0.0], [0.0, 0.0, 17.458476]], "positions": [[-0.0, 1.976664, 7.0], [-0.0, 0.0, 8.606471], [-0.0, 1.976664, 10.458476]]}}, "alignment": "type II, with electrons in GaS and holes in MoSeTe, 1.47 eV apart", "barriers_from_first_into_second_eV": {"electron": 0.119, "hole": -1.824}, "stack": {"principal_strains": [[-0.0015, -0.0015], [0.0015, 0.0015]], "spacing_A": 3.762, "rigid_binding_meV_per_A2": 14.5, "rise_of_second_sheet_by_the_dipole_eV": 0.005, "before_relaxing": {"symbols": ["S", "Ga", "Ga", "S", "S", "Ga", "Ga", "S", "S", "Ga", "Ga", "S", "S", "Ga", "Ga", "S", "S", "Ga", "Ga", "S", "S", "Ga", "Ga", "S", "S", "Ga", "Ga", "S", "S", "Ga", "Ga", "S", "S", "Ga", "Ga", "S", "S", "Ga", "Ga", "S", "S", "Ga", "Ga", "S", "S", "Ga", "Ga", "S", "Se", "Mo", "Te", "Se", "Mo", "Te", "Se", "Mo", "Te", "Se", "Mo", "Te", "Se", "Mo", "Te", "Se", "Mo", "Te", "Se", "Mo", "Te", "Se", "Mo", "Te", "Se", "Mo", "Te", "Se", "Mo", "Te", "Se", "Mo", "Te", "Se", "Mo", "Te", "Se", "Mo", "Te"], "cell": [[12.363181, 0.0, 0.0], [-6.181591, 10.706827, 0.0], [0.0, 0.0, 25.546365]], "positions": [[-1.030265, 8.922356, 7.0], [-3.090796, 8.922356, 8.078039], [-3.090796, 8.922356, 10.51785], [-1.030265, 8.922356, 11.595889], [-1.030265, 5.353414, 7.0], [-3.090795, 5.353414, 8.078039], [-3.090795, 5.353414, 10.51785], [-1.030265, 5.353414, 11.595889], [2.06053, 7.137885, 7.0], [-0.0, 7.137885, 8.078039], [-0.0, 7.137885, 10.51785], [2.06053, 7.137885, 11.595889], [5.151325, 8.922356, 7.0], [3.090795, 8.922356, 8.078039], [3.090795, 8.922356, 10.51785], [5.151325, 8.922356, 11.595889], [2.06053, 3.568942, 7.0], [-0.0, 3.568942, 8.078039], [-0.0, 3.568942, 10.51785], [2.06053, 3.568942, 11.595889], [5.151325, 5.353414, 7.0], [3.090795, 5.353414, 8.078039], [3.090795, 5.353414, 10.51785], [5.151325, 5.353414, 11.595889], [-4.12106, 7.137885, 7.0], [6.18159, 7.137885, 8.078039], [6.18159, 7.137885, 10.51785], [-4.12106, 7.137885, 11.595889], [2.06053, 0.0, 7.0], [0.0, 0.0, 8.078039], [0.0, 0.0, 10.51785], [2.06053, 0.0, 11.595889], [5.151326, 1.784471, 7.0], [3.090795, 1.784471, 8.078039], [3.090795, 1.784471, 10.51785], [5.151326, 1.784471, 11.595889], [8.242121, 3.568942, 7.0], [6.18159, 3.568942, 8.078039], [6.18159, 3.568942, 10.51785], [8.242121, 3.568942, 11.595889], [8.242121, 0.0, 7.0], [6.18159, 0.0, 8.078039], [6.18159, 0.0, 10.51785], [8.242121, 0.0, 11.595889], [-1.030265, 1.784471, 7.0], [9.272386, 1.784471, 8.078039], [9.272386, 1.784471, 10.51785], [-1.030265, 1.784471, 11.595889], [6.967097, 5.66068, 18.546365], [7.442604, 7.582419, 16.939894], [6.967097, 5.66068, 15.087889], [7.918111, 2.366272, 18.546365], [8.393618, 4.288011, 16.939894], [7.918111, 2.366272, 15.087889], [2.687534, 9.778691, 18.546365], [9.344632, 0.993602, 16.939894], [2.687534, 9.778691, 15.087889], [3.638548, 6.484282, 18.546365], [4.114055, 8.406021, 16.939894], [3.638548, 6.484282, 15.087889], [4.589562, 3.189874, 18.546365], [5.065069, 5.111613, 16.939894], [4.589562, 3.189874, 15.087889], [-0.641015, 10.602293, 18.546365], [6.016083, 1.817204, 16.939894], [-0.641015, 10.602293, 15.087889], [0.31, 7.307884, 18.546365], [0.785507, 9.229623, 16.939894], [0.31, 7.307884, 15.087889], [1.261014, 4.013476, 18.546365], [1.736521, 5.935215, 16.939894], [1.261014, 4.013476, 15.087889], [2.212028, 0.719067, 18.546365], [2.687535, 2.640806, 16.939894], [2.212028, 0.719067, 15.087889], [-3.018549, 8.131486, 18.546365], [-2.543042, 10.053225, 16.939894], [-3.018549, 8.131486, 15.087889], [-2.067535, 4.837078, 18.546365], [-1.592028, 6.758817, 16.939894], [-2.067535, 4.837078, 15.087889], [11.24666, 1.54267, 18.546365], [-0.641014, 3.464408, 16.939894], [11.24666, 1.54267, 15.087889], [6.016083, 8.955088, 18.546365], [0.31, 0.17, 16.939894], [6.016083, 8.955088, 15.087889]]}, "relaxed": {"symbols": ["S", "Ga", "Ga", "S", "S", "Ga", "Ga", "S", "S", "Ga", "Ga", "S", "S", "Ga", "Ga", "S", "S", "Ga", "Ga", "S", "S", "Ga", "Ga", "S", "S", "Ga", "Ga", "S", "S", "Ga", "Ga", "S", "S", "Ga", "Ga", "S", "S", "Ga", "Ga", "S", "S", "Ga", "Ga", "S", "S", "Ga", "Ga", "S", "Se", "Mo", "Te", "Se", "Mo", "Te", "Se", "Mo", "Te", "Se", "Mo", "Te", "Se", "Mo", "Te", "Se", "Mo", "Te", "Se", "Mo", "Te", "Se", "Mo", "Te", "Se", "Mo", "Te", "Se", "Mo", "Te", "Se", "Mo", "Te", "Se", "Mo", "Te", "Se", "Mo", "Te"], "cell": [[12.363181, 0.0, 0.0], [-6.181591, 10.706827, 0.0], [0.0, 0.0, 25.816263]], "positions": [[-1.030254, 8.922552, 7.0], [-3.090625, 8.922179, 8.080583], [-3.090735, 8.921863, 10.516486], [-1.030348, 8.921831, 11.598871], [-1.030327, 5.353429, 7.000153], [-3.090576, 5.353664, 8.079521], [-3.09105, 5.353422, 10.516923], [-1.02828, 5.354543, 11.597133], [2.060702, 7.137722, 7.000089], [-2.5e-05, 7.138004, 8.080691], [9.5e-05, 7.137953, 10.51657], [2.060169, 7.138028, 11.598692], [5.151282, 8.922378, 7.000295], [3.090399, 8.922333, 8.08054], [3.090625, 8.922139, 10.516466], [5.148436, 8.922198, 11.595712], [2.060696, 3.568939, 7.000295], [8.9e-05, 3.569113, 8.080439], [0.000161, 3.56929, 10.516055], [2.062527, 3.567315, 11.596009], [5.151286, 5.353383, 7.00033], [3.090687, 5.353523, 8.079496], [3.091253, 5.353623, 10.517059], [5.150983, 5.352991, 11.599682], [-4.121183, 7.137846, 7.000222], [6.181491, 7.137884, 8.080402], [6.181603, 7.137288, 10.517041], [-4.121966, 7.137823, 11.598563], [2.060441, -7e-06, 7.000254], [-3.2e-05, -4.6e-05, 8.079378], [3.9e-05, -0.000318, 10.515983], [2.059968, -0.00258, 11.594544], [5.15145, 1.784525, 7.00023], [3.090898, 1.784172, 8.080442], [3.091184, 1.784637, 10.516472], [5.152142, 1.783475, 11.598621], [8.242142, 3.569158, 7.00031], [6.181594, 3.568816, 8.080388], [6.181393, 3.569115, 10.517326], [8.24303, 3.5712, 11.598121], [8.242107, 0.000124, 7.000167], [6.181559, -0.000178, 8.079653], [6.181362, 0.000166, 10.516749], [8.241083, 0.001656, 11.597012], [-1.03022, 1.78449, 7.000344], [9.272268, 1.784475, 8.080417], [9.27173, 1.784658, 10.516297], [-1.029714, 1.785608, 11.592181], [6.967264, 5.660685, 18.815602], [7.443328, 7.582294, 17.210586], [6.967313, 5.660212, 15.356785], [7.917986, 2.366054, 18.815787], [8.393239, 4.287619, 17.210519], [7.917436, 2.364589, 15.358624], [2.687278, 9.778408, 18.81591], [9.344309, 0.992901, 17.21149], [2.689241, 9.776666, 15.359476], [3.63826, 6.484587, 18.815447], [4.114577, 8.405747, 17.210846], [3.639275, 6.484276, 15.357305], [4.58956, 3.189752, 18.81568], [5.065126, 5.111794, 17.210294], [4.589082, 3.191524, 15.357453], [-0.640965, 10.602402, 18.8158], [6.01588, 1.817112, 17.210315], [-0.640718, 10.602944, 15.357574], [0.310516, 7.307861, 18.815789], [0.785489, 9.229441, 17.210029], [0.309332, 7.307648, 15.357331], [1.260867, 4.013615, 18.815818], [1.736255, 5.935614, 17.210322], [1.25885, 4.014633, 15.36048], [2.211948, 0.719083, 18.816263], [2.687396, 2.64154, 17.211204], [2.212383, 0.721777, 15.36165], [-3.018301, 8.13142, 18.815848], [-2.542717, 10.053595, 17.210618], [-3.017816, 8.13248, 15.357937], [-2.067808, 4.837172, 18.815794], [-1.592084, 6.758823, 17.210206], [-2.069897, 4.835796, 15.359251], [11.246595, 1.542585, 18.815944], [-0.641645, 3.464609, 17.211668], [11.246234, 1.54144, 15.363854], [6.016469, 8.954885, 18.815937], [0.310598, 0.17007, 17.21216], [6.018747, 8.955135, 15.36082]]}}, "notes_on_the_results": {"warnings": ["One barrier is too near zero for this method to settle the type of alignment."]}, "run_times": ["r²SCAN+rVV10 relaxation of a free sheet in VASP, on 9×9 k-points, 2 runs (3 to 4 atoms): 276 to 364 s each on 16 vCPUs (AMD EPYC, Intel Xeon).", "r²SCAN and HSE06 bands of a free sheet in VASP, on 18×18 k-points, 2 runs (3 to 4 atoms): 312 to 616 s each on 16 vCPUs (AMD EPYC, Intel Xeon).", "r²SCAN bands of a free sheet with spin–orbit coupling in VASP, on 36×36 k-points, 2 runs (3 to 4 atoms): 416 to 1,015 s each on 16 vCPUs (AMD EPYC, Intel Xeon).", "r²SCAN+rVV10 search for the stack's spacing in VASP, on 2×2 k-points (87 atoms): 2,072 s on 60 vCPUs (AMD EPYC).", "r²SCAN+rVV10 relaxation of the stack in VASP, on 2×2 k-points (87 atoms): 1,263 s on 60 vCPUs (Intel Xeon).", "r²SCAN+rVV10 energy and dipole of the stack in VASP, on 2×2 k-points (87 atoms): 777 s on 60 vCPUs (Intel Xeon).", "r²SCAN+rVV10 energy and dipole of the stack's lower sheet in VASP, on 2×2 k-points (48 atoms): 483 s on 60 vCPUs (Intel Xeon).", "r²SCAN+rVV10 energy and dipole of the stack's upper sheet in VASP, on 2×2 k-points (39 atoms): 864 s on 60 vCPUs (AMD EPYC)."]}